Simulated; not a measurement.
{"formula": "Ba4GeSiS8", "space_group": "Pmc2_1", "property": "refractive index and optical absorption", "method": {"name": "r²SCAN+rVV10 by independent particles, moved to HSE06's gap, without excitons, local fields, phonons or spin–orbit coupling", "program": "dft", "known_error": "In our tests on 54 crystals with direct gaps over 1.2 eV, it missed the refractive index measured below the gap by 3% on average, while Abbe numbers were about a quarter too high, and absorption near the edge was often only half the measured."}, "notes": ["The onsets share the error of HSE06's gap. In our tests on 150 semiconductors to which it gave 1 to 4 eV, HSE06 missed the measured gap by 0.3 eV on average, and was up to about 1 eV too narrow in ionic ones.", "The remaining notes are on the crystal's structure and ground state.", "The gap in r²SCAN+rVV10 is typically 20 to 30% too narrow, by our tests."], "values": {"refractive_index_at_long_wavelengths": 2.22, "electronic_permittivity": 4.95, "refractive_index_at_589_nm": 2.31, "refractive_index_at_589_nm_by_polarisation": {"along a": 2.33, "along b": 2.27, "along c": 2.33}, "birefringence_at_long_wavelengths": 0.056, "birefringence_at_589_nm": 0.061, "abbe_number": 19, "onset_of_direct_absorption_at_1_per_μm_eV": 3.66, "onset_above_band_gap_eV": 0.09, "onset_of_direct_absorption_at_10_per_μm_eV": 4.56, "direct_absorption_at_589_nm_per_μm": 0, "efficiency_of_an_ideal_solar_cell_0.5_μm_thick_by_direct_absorption_percent": 0.7}, "structure": {"cell": {"a": 6.797, "b": 12.151, "c": 8.944}, "sites": [["Ba", "2a", 0, 0.0796, 0], ["Ba", "2a", 0, 0.3285, 0.3545], ["Ba", "2b", 0.5, 0.1569, 0.6138], ["Ba", "2b", 0.5, 0.4207, 0.9607], ["Ge", "2a", 0, 0.3256, 0.7518], ["Si", "2b", 0.5, 0.1742, 0.2118], ["S", "2a", 0, 0.1539, 0.6685], ["S", "2a", 0, 0.3478, 0.9954], ["S", "2b", 0.5, 0.1542, 0.9765], ["S", "2b", 0.5, 0.3389, 0.2894], ["S", "4c", 0.2469, 0.1003, 0.3036], ["S", "4c", 0.2659, 0.3944, 0.6524]], "relaxed_in": "r²SCAN+rVV10", "starting_structure": "a calculated one from the Materials Project"}, "ground_state": {"method": "r²SCAN+rVV10", "program": "dft", "energy_above_hull_meV_per_atom": 10, "magnetic_order": "none"}, "notes_on_the_results": {"notes": ["Every transition is moved up by 0.64 eV, which makes the least direct gap 3.57 eV, as in HSE06. That is also its band gap.", "The transition across r²SCAN+rVV10's least direct gap, at Γ, is weak: its Kane energy 2|p|²/m is 0.53 eV, as a mean over polarisations (1.1 along a, 0.54 along b and 0.00 along c). That is summed over the 4 transitions within about 0.03 eV of the lowest. The first transition at that point whose mean Kane energy is 1 eV or more lies 0.35 eV higher.", "Some polarisation reaches 1 per μm at 3.61 eV, and at 4.00 eV all of them do, a spread of 0.39 eV. By axis, it is first reached at 3.61 eV along a, 3.93 eV along b and 4.00 eV along c.", "Up to 11 eV, the mean ε₂, smoothed, has a peak of 9.0 at 7.1 eV."]}, "run_times": {"this_property": ["HSE06 single point with band energies (28 atoms, 18 k-points, bands at 7 k-points): 78 s on 32 vCPUs (AMD EPYC).", "r²SCAN+rVV10 single point with independent-particle optics, 2 runs (28 atoms, 24 k-points): 35 s (1 k-point for the optics, 98 empty bands) and 9.5 min (173 empty bands) on 16 vCPUs (AMD EPYC).", "Together these used 3.4 vCPU-hours."]}}